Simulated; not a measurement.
{"formula": "La4CoInTe", "space_group": "Cmcm", "property": "electric field gradients and quadrupole couplings", "method": {"name": "r²SCAN", "program": "dft", "known_error": "In our tests on 74 crystals, 83 quadrupole couplings of various elements lay typically 10% from the measured ones, and within 25% four times in five, though small ones can be far off."}, "notes": ["The gradients are for atoms at rest. Vzz is the tensor's principal value of largest size. A coupling is the size of eQVzz/h, for the isotope's tabulated quadrupole moment Q (Stone, IAEA, INDC(NDS)-0833, 2021). A site's number counts its element's sites in the structure's order.", "Spin–orbit coupling is left out, which can move the gradients at and beside In and Te. In our tests it moved some heavy elements' by next to nothing, and Bi's in Bi₂Se₃ by over half."], "caution": "Some of these results are doubtful; see the notes after them.", "structure": {"cell": {"a": 7.079, "b": 17.682, "c": 7.088}, "sites": [["La", "4c", 0, 0.0738, 0.25], ["La", "4c", 0, 0.4193, 0.25], ["La", "8d", 0.25, 0.25, 0], ["Co", "4c", 0, 0.252, 0.25], ["In", "4c", 0, 0.89, 0.25], ["Te", "4c", 0, 0.6096, 0.25]], "relaxed_in": "r²SCAN", "starting_structure": "a calculated one from the Alexandria database"}, "values": {"sites": {"La1": {"Vzz_1e21_V_per_m2": 12.2, "asymmetry": 0.85, "isotope": "139La", "quadrupole_coupling_size_MHz": 60.6, "highest_NQR_line_MHz": 12.0}, "La2": {"Vzz_1e21_V_per_m2": 12.4, "asymmetry": 0.45, "isotope": "139La", "quadrupole_coupling_size_MHz": 61.8, "highest_NQR_line_MHz": 13.0}, "La3": {"Vzz_1e21_V_per_m2": 25.0, "asymmetry": 0.74, "isotope": "139La", "quadrupole_coupling_size_MHz": 124, "highest_NQR_line_MHz": 25.1}, "Co": {"Vzz_1e21_V_per_m2": -13.3, "asymmetry": 0.02, "isotope": "59Co", "quadrupole_coupling_size_MHz": 135, "highest_NQR_line_MHz": 28.9}, "In": {"Vzz_1e21_V_per_m2": -1.33, "asymmetry": 0.52, "Vzz_axis": "along b (towards a neighbouring La)", "isotope": "115In", "quadrupole_coupling_size_MHz": 24.8, "highest_NQR_line_MHz": 4.05}, "Te": {"Vzz_1e21_V_per_m2": -2.55, "asymmetry": 0.96}}}, "ground_state": {"method": "r²SCAN", "program": "dft", "energy_above_hull_meV_per_atom": 60, "magnetic_order": "none"}, "notes_on_the_results": {"notes": ["By Löwdin's projections, In's p orbital along the axis of Vzz holds 0.85 electrons, and the two across it 0.88 each on average. These counts move charge from anions to cations, so they compare only between sites with like neighbours, and to about 0.03 electron. In our tests an imbalance of under 0.2 electron followed the gradient poorly.", "At La1, La2, La3, Co and Te, a coarser mesh of k-points may change the gradient by up to a quarter, or by 0.04 × 10²¹ V/m² where it is small.", "Where the asymmetry is near 1, Vzz's sign and axis say little."]}, "run_times": {"this_property": ["r²SCAN single point with electric field gradients, 2 runs (14 atoms): 28 s (200 k-points) and 58 s (480 k-points) on 16 vCPUs (Intel Xeon).", "r²SCAN single point (14 atoms, 200 k-points): 38 s on 16 vCPUs (Intel Xeon).", "Together these used 33 vCPU-minutes."]}}